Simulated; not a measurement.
{"formula": "ScPO4", "space_group": "I4_1/amd", "property": "spin–orbit splittings at the band edges", "method": {"name": "r²SCAN with spin–orbit coupling", "program": "dft", "known_error": "In our tests on 11 semiconductors with no atom heavier than tellurium, r²SCAN's split-off energies were typically 5% under the measured ones (in Carrier and Wei, arXiv:cond-mat/0403409), while its gaps are usually too narrow, and its spin splittings have had only one test against measurement (Sakano et al., arXiv:1205.3005)."}, "notes": ["The bands, and so the gap, were made self-consistent with spin–orbit coupling, with no atom moved.", "The crystal has an inversion, which with time reversal keeps every level twofold, so no band's spins are split.", "Coordinates of k are in the reciprocal axes of the conventional cell.", "The remaining notes are on the crystal's structure and ground state.", "The gap in r²SCAN is typically 20 to 30% too narrow, by our tests."], "values": {"r²SCAN_gap_without_the_coupling_eV": 5.19, "r²SCAN_gap_with_the_coupling_eV": 5.19, "valence_top_at": "Γ", "conduction_bottom_at": "near k = (0.57, 0.43, 0.4)", "valence_spin_splitting_meV": 0, "valence_spin_splitting_coefficient_α_eV_Å": 0, "conduction_spin_splitting_meV": 0, "conduction_spin_splitting_coefficient_α_eV_Å": 0}, "measured": ["Measured: band gap 7.2 eV.", "Measured: optical gap 7.5 eV (powder, exciton peak in VUV luminescence excitation spectrum)."], "structure": {"origin_choice": 2, "cell": {"a": 6.591, "c": 5.793}, "sites": [["Sc", "4a", 0, 0.75, 0.125], ["P", "4b", 0, 0.25, 0.375], ["O", "16h", 0, 0.0698, 0.2066]], "relaxed_in": "r²SCAN", "starting_structure": "a measured one from the Crystallography Open Database"}, "ground_state": {"method": "r²SCAN", "program": "dft", "energy_above_hull_meV_per_atom": 0, "magnetic_order": "none"}, "notes_on_the_results": {"notes": ["Without the coupling, neither edge is a threefold level that lies clear of the other bands, so no split-off energy is given."]}, "run_times": {"this_property": ["r²SCAN+SOC single point with band energies (12 atoms, 72 k-points, with a search for the band edges): 46 s on 16 vCPUs (AMD EPYC)."]}}